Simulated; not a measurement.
{"formula": "Zr6PtSb2", "space_group": "P-62m", "property": "surface energy and work function", "of": {"face": "(1 0 -1 0)", "termination": "Zr, with Sb at 0.49 Å beneath it as cut"}, "method": {"name": "r²SCAN on a slab", "program": "dft", "known_error": "In our r²SCAN tests, work functions were 0.2 eV too low on average and up to 0.7 (37 faces of 16 crystals), and five elements' mean surface energies within 21% of measurement; compounds' are untested."}, "notes": ["The surface stress is rough: in our test on one face of a metal, it went from 0.8 to 1.9 N/m with the mesh and the thickness.", "The cut breaks 20.6 Zr–Sb (3.00 to 3.02 Å) and 13.7 Zr–Zr (3.28 Å) bonds per nm², for the two new faces together.", "The slab is bare and stoichiometric. A learned potential (PET-OMat) chose its cut and starting positions, from which r²SCAN relaxed it. A reconstruction may have been missed, and no other thickness was tried.", "The values leave out spin–orbit coupling."], "values": {"surface_energy_J_per_m2": 1.65, "work_function_eV": 3.94, "tensile_surface_stress_averaged_over_directions_N_per_m": 0.3, "outer_atoms_move_out_from_slab_middle_A": {"Zr": -0.34}}, "structure": {"cell": {"a": 7.847, "c": 3.715}, "sites": [["Zr", "3f", 0.4059, 0, 0], ["Zr", "3g", 0.7498, 0, 0.5], ["Pt", "1a", 0, 0, 0], ["Sb", "2d", "1/3", "2/3", 0.5]], "relaxed_in": "r²SCAN", "starting_structure": "a calculated one from the Materials Project", "slab": {"atoms": 18, "thickness_A": 13.6, "surface_cell": {"a": 3.72, "b": 7.85, "gamma": 90.0}}}, "ground_state": {"method": "r²SCAN", "program": "dft", "energy_above_hull_meV_per_atom": 0, "magnetic_order": "none"}, "run_times": {"this_property": ["The learned potential PET-OMat, first guess at the structure, which DFT may not use (9 atoms): 8 s on 4 vCPUs (AMD EPYC).", "The learned potential PET-OMat, screening and relaxations of candidate slabs, 3 runs (at most 112 atoms): from 30 s (1 face) to 3.1 min (9 faces) on 16 vCPUs (AMD EPYC), summing to 4.3 min.", "r²SCAN relaxation in a fixed cell, 3 runs (cell with vacuum, 6 steps): from 32 s (27 atoms, 25 k-points) to 54 s (18 atoms, 50 k-points) on 16 vCPUs (AMD EPYC), summing to 2.3 min.", "r²SCAN single point, 3 runs (cell with vacuum): from 26 s (27 atoms, 49 k-points) to 38 s (18 atoms, 105 k-points) on 16 vCPUs (AMD EPYC), summing to 98 s.", "r²SCAN single point, 3 runs (9 atoms): from 40 s (882 k-points) to 2.3 min (1,050 k-points) on 4 vCPUs (AMD EPYC), summing to 5.1 min.", "Together these used 2.5 vCPU-hours.", "These runs were for 3 cuts of its faces together."]}}